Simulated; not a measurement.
{"material": "amorphous SiO₂/largely crystalline HfO₂ with an oxide layer of 75% Y and 25% B", "family": "dipole layers between amorphous silica and largely crystalline hafnia", "design": {"dopant": "Y", "codopant": "B", "share": 25}, "added_cations_1e14_per_cm2": {"B": 1.81, "Y": 5.44}, "method": "Learned potentials made this structure. NEP89 quenched the two films, and PET-MAD relaxed them, and then, with every mass set to 25 u, melted the middle of the stack at 5000 K, held it at 3200 K for 4.5 ps, cooled it to 1400 K in 9 ps and then to 100 K, and relaxed it. r²SCAN at 500 eV (PAW, Γ point, dipole correction) then relaxed it for up to 12 steps, towards 0.12 eV/Å. Atoms tagged 0 stayed where the potentials put them, and those tagged 2 moved as one body. The undoped stacks' and crystalline oxides' values were calculated beforehand in the DFT code, with the same PAW files. A threshold shift is the vacuum step of a blank, which is the same stack with a layer of HfO₂, less this stack's.", "check_against_measurements": "This method missed its check: for six elements, differences between mean shifts were 0.32 V off, where 0.25 was allowed and predicting no change gives 0.44. That supports a large change's direction, and not its size. The other quantities are unchecked. No measured shift was compared for B. Measured with Y alone, in other stacks: −0.14 V for 0.1 nm of its oxide, and −0.22 V for 0.7 nm (Zheng et al., IEEE Transactions on Electron Devices, 2022).", "limits": "There is no silicon channel, gate metal or fixed charge, and the layer was put at the interface by hand. The potentials have no explicit long-range electrostatics. PET-MAD's energies favour large dipoles more than r²SCAN's do, so it probably exaggerates differences between layers. The slab's free faces can set its gap. The melt's height is fixed by an assumed volume for each oxide, which the added thickness mostly repeats.", "note": "This is one small glass. Its step scatters from glass to glass by 0.6 to 1.2 V, depending on the layer, so only the mean of many is a prediction. A state's shares are as the DFT code divides it among the atoms, and another division would give other shares.", "zero_of_the_shifts": "The blank only adds HfO₂ to HfO₂, which should shift nothing, yet its vacuum step lies 0.26 ± 0.05 V from that of the stack with no layer, for an unknown cause. So the zero of these shifts is unsure by about that much, and those from the blank were mostly more negative than the measured ones.", "threshold_shift_of_all_cells_V": {"mean": -0.289, "standard_error": 0.069, "cells": 127, "mean_from_the_stack_with_no_layer": -0.021}, "r2SCAN": {"vacuum_step_hafnia_less_silica_eV": -0.594, "slab_gap_eV": 4.118, "highest_filled_state_shares": {"O": 0.97, "Si": 0.0, "Hf": 0.03, "Y": 0.0, "B": 0.0}, "lowest_empty_state_shares": {"O": 0.48, "Si": 0.02, "Hf": 0.43, "Y": 0.06, "B": 0.0}, "threshold_shift_V": -1.046, "largest_force_left_eV_per_angstrom": 0.099, "dopants": {"B": {"effective_coordination_number": 3.89, "oxygen_bond_angstrom": 1.474, "share_of_its_oxygens_on_Si": 0.12, "share_of_its_oxygens_on_Hf": 0.75}, "Y": {"effective_coordination_number": 5.46, "oxygen_bond_angstrom": 2.291, "share_of_its_oxygens_on_Si": 0.45, "share_of_its_oxygens_on_Hf": 0.62}}, "Si_O_Si_bridges": 40, "oxygens_on_one_Si": 16, "O_O_bonds": 0}, "HSE06_on_that_structure": {"vacuum_step_hafnia_less_silica_eV": -0.66, "slab_gap_eV": 5.157}, "structure_from_the_learned_potentials": {"cell_angstrom": [10.5, 10.5, 29.0], "elements": "O O Si O Si O Si O O O O Si O Si O O Si O O O O O O Si O O O O Si O O O Si Si Si O O Si O O Si O Si O O Si Si O O Si O Si Si O Si Si O O O O O O O O O O O Si O O Si Si O O Hf Hf O O O Hf Hf O O O O Hf Hf O Hf O Hf Hf O O O O O O O Hf Hf O O O O O O O O O Hf Hf O O O Hf Hf O O Hf O Hf O O O O Hf O Hf Hf O Hf Hf O O O O O Hf O Hf O O O O Y Y O Y O O O B O O Y Y O O O O O Y B", "tags": "00001100111011010101000000110000100001011011001110101111010001100100101011122122111212212221211121221111211112211212122221222111222112221212122111111111111111111111", "positions_angstrom": [[2.664, 7.051, 7.546], [5.564, 3.476, 8.017], [6.219, 0.589, 7.047], [2.446, 10.055, 8.957], [4.964, 2.292, 11.496], [4.6, 3.509, 10.459], [6.163, 3.412, 6.517], [1.375, 8.033, 5.513], [3.725, 9.628, 14.297], [6.464, 6.881, 10.091], [5.905, 1.264, 10.549], [8.824, 4.387, 7.335], [8.695, 2.758, 13.159], [9.426, 1.94, 11.977], [7.292, 1.156, 8.159], [1.744, 1.536, 14.16], [5.41, 6.345, 6.023], [3.919, 6.889, 10.01], [6.736, 7.254, 5.714], [0.092, 9.866, 10.241], [0.376, 8.959, 7.764], [8.032, 5.595, 8.015], [9.531, 3.603, 8.575], [0.558, 3.048, 8.597], [3.46, 4.846, 8.596], [6.916, 9.828, 6.313], [8.542, 2.026, 10.556], [0.54, 2.166, 12.024], [0.179, 8.973, 6.166], [4.008, 6.889, 5.329], [3.392, 2.081, 8.617], [5.607, 4.732, 5.699], [2.014, 2.36, 12.753], [7.649, 8.38, 6.505], [3.836, 6.4, 8.473], [9.908, 4.815, 6.194], [5.872, 1.86, 6.05], [9.268, 9.743, 11.138], [5.21, 6.528, 7.622], [1.317, 7.619, 9.841], [0.105, 7.983, 16.128], [7.77, 8.082, 8.115], [5.179, 6.979, 11.089], [8.974, 6.654, 10.09], [9.162, 8.438, 5.867], [3.307, 0.58, 7.995], [7.729, 6.787, 9.059], [1.554, 8.645, 16.225], [9.213, 0.342, 12.346], [0.934, 4.253, 6.089], [5.931, 2.683, 12.724], [4.21, 3.451, 8.881], [7.392, 1.044, 9.837], [7.88, 6.361, 12.694], [1.118, 9.073, 9.208], [4.9, 8.763, 13.558], [0.987, 2.714, 5.467], [5.154, 5.743, 12.135], [1.383, 4.032, 7.618], [1.86, 5.415, 5.455], [4.829, 0.07, 7.743], [1.186, 3.548, 9.99], [7.93, 10.036, 10.241], [2.594, 0.757, 6.54], [7.766, 3.491, 6.535], [3.271, 2.98, 16.008], [0.278, 0.039, 5.66], [2.464, 6.873, 5.926], [4.914, 8.335, 11.961], [0.528, 1.597, 7.849], [9.071, 6.752, 11.69], [1.073, 1.298, 6.319], [5.224, 4.626, 14.792], [5.333, 1.74, 17.801], [7.358, 4.81, 19.862], [2.637, 8.597, 23.25], [1.167, 8.6, 21.857], [9.196, 8.362, 12.029], [9.138, 8.608, 21.649], [2.639, 1.595, 23.25], [1.296, 1.506, 18.933], [7.952, 6.01, 15.35], [7.11, 5.308, 17.839], [1.492, 10.348, 23.671], [10.452, 0.207, 19.889], [2.638, 5.093, 23.248], [0.055, 3.346, 22.134], [1.437, 1.254, 16.924], [7.892, 5.099, 23.234], [3.936, 6.846, 23.62], [5.301, 6.848, 22.144], [5.343, 6.334, 18.06], [3.935, 10.346, 23.625], [5.729, 3.498, 20.092], [9.064, 0.501, 15.129], [5.524, 8.154, 17.206], [9.138, 1.598, 21.652], [7.291, 3.005, 15.488], [1.17, 5.096, 21.851], [5.299, 10.347, 22.147], [9.048, 5.22, 16.868], [9.282, 5.067, 19.048], [6.916, 10.42, 19.311], [5.08, 1.402, 15.164], [3.884, 8.601, 21.664], [4.625, 7.358, 14.444], [8.223, 2.973, 19.257], [0.016, 3.018, 19.876], [10.429, 6.651, 17.065], [6.413, 8.598, 21.851], [5.302, 3.346, 22.144], [3.114, 0.998, 15.576], [2.367, 3.344, 18.834], [6.416, 1.596, 21.858], [2.426, 5.912, 15.162], [0.057, 6.848, 22.133], [3.507, 8.204, 16.132], [9.188, 6.851, 23.602], [6.745, 10.345, 23.669], [7.89, 8.599, 23.236], [9.141, 5.099, 21.649], [5.82, 10.203, 17.655], [1.491, 3.348, 23.671], [9.187, 10.35, 23.612], [3.888, 1.594, 21.664], [3.381, 6.716, 17.529], [0.821, 5.698, 13.923], [2.241, 3.957, 13.107], [7.893, 1.596, 23.24], [0.053, 10.35, 22.137], [3.936, 3.343, 23.62], [4.165, 2.581, 19.202], [8.601, 0.974, 19.506], [6.416, 5.099, 21.85], [6.746, 3.351, 23.665], [1.494, 6.845, 23.665], [3.836, 10.034, 16.903], [9.186, 3.349, 23.605], [5.377, 3.148, 16.196], [3.887, 5.093, 21.664], [3.82, 5.524, 13.652], [1.169, 1.598, 21.855], [6.747, 6.849, 23.664], [9.133, 0.681, 17.543], [3.09, 0.9, 19.298], [2.416, 4.721, 17.126], [8.108, 7.942, 14.413], [10.38, 7.404, 14.568], [1.606, 5.657, 10.622], [7.241, 10.256, 16.335], [4.586, 4.377, 17.752], [5.909, 6.463, 19.896], [8.717, 10.389, 16.399], [2.326, 6.393, 12.584], [3.437, 1.828, 12.047], [7.19, 4.44, 13.708], [7.085, 1.096, 14.219], [10.383, 4.435, 15.201], [10.0, 3.452, 17.544], [10.335, 5.811, 12.076], [9.268, 8.924, 16.317], [6.411, 9.337, 13.814], [10.312, 2.152, 15.708], [9.608, 3.636, 18.974]]}, "structure_after_r2SCAN": {"cell_angstrom": [10.5, 10.5, 29.0], "elements": "O O Si O Si O Si O O O O Si O Si O O Si O O O O O O Si O O O O Si O O O Si Si Si O O Si O O Si O Si O O Si Si O O Si O Si Si O Si Si O O O O O O O O O O O Si O O Si Si O O Hf Hf O O O Hf Hf O O O O Hf Hf O Hf O Hf Hf O O O O O O O Hf Hf O O O O O O O O O Hf Hf O O O Hf Hf O O Hf O Hf O O O O Hf O Hf Hf O Hf Hf O O O O O Hf O Hf O O O O Y Y O Y O O O B O O Y Y O O O O O Y B", "tags": "00001100111011010101000000110000100001011011001110101111010001100100101011122122111212212221211121221111211112211212122221222111222112221212122111111111111111111111", "positions_angstrom": [[2.664, 7.051, 7.546], [5.564, 3.476, 8.017], [6.219, 0.589, 7.047], [2.446, 10.055, 8.957], [5.072, 2.23, 11.434], [4.637, 3.466, 10.441], [6.163, 3.412, 6.517], [1.375, 8.033, 5.513], [3.87, 9.488, 14.071], [6.515, 6.782, 10.044], [6.02, 1.218, 10.517], [8.824, 4.387, 7.335], [8.856, 2.705, 12.968], [9.577, 1.842, 11.837], [7.292, 1.156, 8.159], [1.974, 1.273, 14.017], [5.41, 6.345, 6.023], [3.958, 6.836, 10.011], [6.736, 7.254, 5.714], [0.116, 9.838, 10.228], [0.376, 8.959, 7.764], [8.032, 5.595, 8.015], [9.531, 3.603, 8.575], [0.558, 3.048, 8.597], [3.46, 4.846, 8.596], [6.916, 9.828, 6.313], [8.703, 1.9, 10.416], [0.702, 1.931, 11.922], [0.179, 8.973, 6.166], [4.008, 6.889, 5.329], [3.392, 2.081, 8.617], [5.607, 4.732, 5.699], [2.179, 2.14, 12.639], [7.649, 8.38, 6.505], [3.836, 6.4, 8.473], [9.908, 4.815, 6.194], [5.872, 1.86, 6.05], [9.296, 9.657, 11.114], [5.21, 6.528, 7.622], [1.379, 7.613, 9.824], [0.374, 7.682, 16.006], [7.77, 8.082, 8.115], [5.254, 6.861, 11.047], [9.048, 6.678, 10.058], [9.162, 8.438, 5.867], [3.307, 0.58, 7.995], [7.784, 6.786, 9.053], [1.833, 8.309, 16.147], [9.212, 0.286, 12.289], [0.934, 4.253, 6.089], [6.004, 2.68, 12.657], [4.21, 3.451, 8.881], [7.477, 0.962, 9.795], [7.997, 6.271, 12.645], [1.141, 9.059, 9.199], [5.063, 8.592, 13.452], [0.987, 2.714, 5.467], [5.269, 5.617, 12.068], [1.383, 4.032, 7.618], [1.86, 5.415, 5.455], [4.829, 0.07, 7.743], [1.183, 3.517, 9.994], [7.959, 9.934, 10.209], [2.594, 0.757, 6.54], [7.766, 3.491, 6.535], [3.56, 2.701, 15.796], [0.278, 0.039, 5.66], [2.464, 6.873, 5.926], [5.044, 8.237, 11.861], [0.528, 1.597, 7.849], [9.185, 6.696, 11.663], [1.073, 1.298, 6.319], [5.474, 4.506, 14.796], [5.656, 1.35, 17.571], [7.818, 4.356, 19.548], [3.273, 8.15, 22.935], [1.803, 8.153, 21.541], [9.297, 8.301, 12.029], [9.774, 8.161, 21.334], [3.275, 1.148, 22.934], [1.74, 1.029, 18.689], [8.213, 5.801, 15.262], [7.454, 4.793, 17.576], [2.128, 9.901, 23.355], [10.897, -0.251, 19.594], [3.274, 4.646, 22.932], [0.691, 2.899, 21.819], [1.817, 0.826, 16.696], [8.528, 4.652, 22.919], [4.572, 6.399, 23.304], [5.937, 6.401, 21.829], [5.748, 5.926, 17.825], [4.571, 9.899, 23.31], [6.273, 3.007, 19.789], [9.364, 0.188, 14.961], [5.886, 7.771, 17.003], [9.774, 1.151, 21.337], [7.558, 2.773, 15.32], [1.806, 4.649, 21.536], [5.935, 9.9, 21.831], [9.388, 4.831, 16.616], [9.711, 4.648, 18.757], [7.247, 10.045, 19.137], [5.397, 1.134, 14.962], [4.52, 8.154, 21.349], [4.754, 7.171, 14.305], [8.755, 2.529, 19.0], [0.536, 2.632, 19.607], [10.695, 6.312, 16.873], [7.049, 8.152, 21.535], [5.938, 2.9, 21.828], [3.456, 0.654, 15.346], [2.848, 2.82, 18.671], [7.052, 1.149, 21.542], [2.622, 5.619, 15.088], [0.693, 6.401, 21.817], [3.759, 7.812, 16.062], [9.824, 6.404, 23.287], [7.381, 9.898, 23.353], [8.526, 8.152, 22.92], [9.777, 4.652, 21.334], [6.141, 9.807, 17.476], [2.127, 2.901, 23.355], [9.823, 9.903, 23.297], [4.524, 1.147, 21.348], [3.742, 6.342, 17.428], [1.01, 5.483, 13.819], [2.412, 3.717, 13.032], [8.529, 1.149, 22.924], [0.689, 9.903, 21.822], [4.572, 2.896, 23.304], [4.591, 2.045, 19.107], [9.008, 0.54, 19.322], [7.052, 4.652, 21.534], [7.382, 2.904, 23.35], [2.13, 6.398, 23.35], [4.202, 9.674, 16.67], [9.822, 2.902, 23.29], [5.647, 2.866, 16.047], [4.523, 4.646, 21.348], [4.005, 5.209, 13.585], [1.805, 1.152, 21.54], [7.383, 6.402, 23.348], [9.474, 0.384, 17.355], [3.516, 0.36, 19.074], [2.755, 4.33, 17.061], [8.253, 7.783, 14.458], [10.602, 7.192, 14.438], [1.699, 5.627, 10.552], [7.56, 9.916, 16.16], [4.916, 4.012, 17.636], [6.398, 6.05, 19.628], [9.037, 10.086, 16.24], [2.506, 6.144, 12.514], [3.584, 1.637, 11.91], [7.397, 4.31, 13.613], [7.395, 0.894, 14.064], [10.533, 4.113, 14.946], [10.536, 3.092, 17.295], [10.462, 5.753, 11.999], [9.568, 8.641, 16.248], [6.575, 9.132, 13.733], [10.704, 1.786, 15.502], [10.11, 3.223, 18.706]]}, "run_times": ["melt and quench of 2 cells with the learned potential PET-MAD, 64 runs (164 atoms): 1,966 to 5,581 s each on 4 vCPUs (AMD EPYC, Intel Xeon).", "r²SCAN relaxation, 127 runs (164 atoms): 121 to 955 s each on 16 vCPUs (AMD EPYC, Intel Xeon).", "HSE06 single point, 4 runs (164 atoms): 541 to 671 s each on 16 vCPUs (AMD EPYC)."]}